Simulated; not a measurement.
{"formula": "CuMo2O7", "space_group": "P2/c", "property": "magnetic ground state among collinear orders", "method": {"name": "r²SCAN", "program": "dft", "known_error": "On insulators without a U in our tests, it told rightly whether a magnet has a net moment or is an antiferromagnet in 124 of 135, missed measured ordered moments by 0.4 μB on average, and gave an order to 9 of 22 that really have none. Its competing phases and elements may have used any of our builds. Put on one zero, their energies agreed within 0.13 meV per atom in nine of ten, but about one magnetic run in fifty ended in another state."}, "notes": ["The moments are spins alone, and a site's is that within a sphere whose radius is about 0.4 of its atom's shortest bond.", "A label such as Cu1 counts that element's sites, in the structure's order."], "caution": "Some of these results are doubtful; see the notes after them.", "structure": {"cell": {"a": 10.987, "b": 7.843, "c": 10.592, "beta": 91.21}, "sites": [["Cu", "2e", 0, 0.0476, 0.25], ["Cu", "4g", 0.3641, 0.4389, 0.9291], ["Mo", "4g", 0.0103, 0.2978, 0.5315], ["Mo", "4g", 0.3299, 0.2509, 0.6411], ["Mo", "4g", 0.3431, 0.2042, 0.2082], ["O", "2f", 0.5, 0.1189, 0.25], ["O", "4g", 0.0041, 0.2226, 0.1224], ["O", "4g", 0.0335, 0.1269, 0.874], ["O", "4g", 0.0944, 0.4615, 0.9389], ["O", "4g", 0.1707, 0.308, 0.6065], ["O", "4g", 0.2204, 0.089, 0.2591], ["O", "4g", 0.3154, 0.284, 0.0551], ["O", "4g", 0.3475, 0.3885, 0.3041], ["O", "4g", 0.3633, 0.2616, 0.8034], ["O", "4g", 0.3644, 0.051, 0.5857], ["O", "4g", 0.4185, 0.3999, 0.5574]], "relaxed_in": "r²SCAN", "starting_structure": "a calculated one from the Alexandria database"}, "values": {"magnetic_order": "antiferromagnetic", "kind_of_order_is_decided_in_this_method": true, "net_moment_μB_per_formula_unit": 0.0, "site_moments_μB": {"Cu1": [0.7, -0.7], "Cu2": [0.68, -0.68], "O2": [0.04, -0.04], "O3": [0.04, -0.04], "O7": [0.05, -0.05], "O8": [0.04, -0.04], "O9": [0.05, -0.05], "O11": [0.04, -0.04]}, "list_of_orders": [{"order": "the ground state's order (spins opposed in all of the Cu2–Cu2 pairs at 3.45 Å, none at 4.88 Å, all of the Cu1–Cu1 pairs at 5.35 Å and none of the Cu1–Cu2 pairs at 5.81 Å)", "energy_meV_per_magnetic_atom": -13.6}, {"order": "spins opposed in all of the Cu2–Cu2 pairs at 3.45 Å, none at 4.88 Å, all of the Cu1–Cu1 pairs at 5.35 Å and all of the Cu1–Cu2 pairs at 5.81 Å", "energy_meV_per_magnetic_atom": -13.4}, {"order": "spins opposed in none of the Cu2–Cu2 pairs at 3.45 Å, all at 4.88 Å, all of the Cu1–Cu1 pairs at 5.35 Å and none of the Cu1–Cu2 pairs at 5.81 Å", "energy_meV_per_magnetic_atom": -13.0}, {"order": "parallel spins", "energy_meV_per_magnetic_atom": 0}]}, "ground_state": {"method": "r²SCAN", "program": "dft", "energy_above_hull_meV_per_atom": 54}, "notes_on_the_results": {"notes": ["By their coarse meshes of k-points, the list's energies can be several meV off.", "Spins are opposed in all of the Cu2–Cu2 pairs at 3.45 Å and in none at 4.88 Å. The spins form alternating (111) layers, 2.0 to 3.4 Å apart.", "This is the lowest state found from 27 collinear starts. The list's distances and energies, per Cu, are from rougher runs with fewer k-points, on the structure relaxed from parallel spins. With the two compared states relaxed and with the full k-points, this state lies 14.1 meV per Cu below parallel spins. The list leaves out further states, from −12.9 up.", "Without a U, the gap in r²SCAN of a compound with moments on an open d shell can be several times too narrow."]}}